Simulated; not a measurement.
{"formula": "Bi4Ta2O11", "space_group": "P-1", "property": "point defect", "of": {"defect": "Er on Bi's site", "site": ["Bi", "2i", 0.2491, 0.8732, 0.023]}, "method": {"name": "r²SCAN supercell at one k-point, searched from several starting structures in PBEsol, corrected for its size, and set against HSE06's band edges, with the 4f electrons of Er held in the core, as many as Er³⁺ has", "program": "VASP 6.6.1, with our DFT code for the band edges and the permittivity, and pydefect 0.10.1 for the correction", "known_error": "This sort of defect wasn't checked systematically, but donors' levels deeper than 0.1 eV were 0.4 eV from measured ones on average, and anion vacancies' 0.6 eV; any level at which the 4f shell of Er gains or loses an electron is missing, and so is any charge that needs one; formation energies were 0.5 eV off for Schottky and Frenkel pairs, nearly all in halides, and a like calculation of neutral oxygen vacancies was 0.8 eV off."}, "notes": ["The band edges are HSE06's, by our DFT code, 4.1 eV apart. Aligned by the mean electrostatic potential, HSE06's valence-band top lies 0.52 eV below r²SCAN's, and its conduction-band bottom 0.25 eV above r²SCAN's, whose gap is 3.29 eV with the supercell's settings. These values leave out spin–orbit coupling, which narrows the ground state's gap by 0.38 eV. Unless it is said below, a deep level stays put while those edges move, so its depth changes by that edge's shift.", "The 4f electrons of Er are held in the core, so any band edge, level or trapping that they would bring is left out.", "An electron that might trap itself beside it wasn't sought. This Er has no valence electron left to give once the defect's charge is 0, so at +2 the further holes are on the host's atoms, some of which may have formed a new bond. Only the nearest neighbours are listed, so longer bonds may be left out.", "The remaining notes are on the crystal's structure and ground state.", "With spin–orbit coupling a gap in r²SCAN is usually too narrow, so it needn't be nearer the real one than the gap without."], "caution": "Some of these results are doubtful; see the notes after them.", "values": {"stable_charges": null, "transition_levels": null, "formation_energy_with_fermi_level_at_valence_band_top_eV": null, "formation_energy_with_fermi_level_in_mid_gap_eV": null}, "structure": {"cell": {"a": 6.613, "b": 7.668, "c": 9.942, "alpha": 79.01, "beta": 89.57, "gamma": 89.87}, "sites": [["Bi", "2i", 0.0679, 0.0488, 0.3169], ["Bi", "2i", 0.1096, 0.5459, 0.3317], ["Bi", "2i", 0.2491, 0.8732, 0.023], ["Bi", "2i", 0.2644, 0.3749, 0.0196], ["Ta", "2i", 0.4105, 0.2024, 0.6906], ["Ta", "2i", 0.4155, 0.703, 0.6865], ["O", "2i", 0.0408, 0.0875, 0.1049], ["O", "2i", 0.0947, 0.6131, 0.118], ["O", "2i", 0.1316, 0.2576, 0.651], ["O", "2i", 0.1315, 0.6565, 0.673], ["O", "2i", 0.2832, 0.2691, 0.2623], ["O", "2i", 0.2862, 0.8542, 0.2629], ["O", "2i", 0.3428, 0.9464, 0.713], ["O", "2i", 0.3884, 0.1754, 0.8947], ["O", "2i", 0.4123, 0.6335, 0.9014], ["O", "2i", 0.4821, 0.4537, 0.685], ["O", "2i", 0.4941, 0.7823, 0.4998]], "relaxed_in": "r²SCAN", "starting_structure": "a calculated one from the Materials Project"}, "ground_state": {"method": "r²SCAN", "program": "our DFT code", "energy_above_hull_meV_per_atom": 0, "magnetic_order": "none"}, "notes_on_the_results": {"notes": ["Charges from +2 to −2 were calculated, in a supercell of 68 atoms whose images lie 10.1 Å apart. There, at one mean-value k-point, away from Γ, VASP relaxed 17 defect structures with PBEsol, and then, with r²SCAN, the best at each charge that the defect held. A relaxation stops, often at its first step in the second functional, once it is predicted to gain under 4 meV more in the first or 8 meV in the second, and that gain is counted. One that runs out of steps may have up to 50 meV left. The size correction (after Kumagai and Oba) uses a static permittivity of 33 to 89 by axis. Of three sites it is on the one that is lowest at a charge of 0, by 0.05 and 1.02 eV in PBEsol. Its other charges were started only there, and on another site its levels may differ. Of the four sites that Bi has, only three were calculated.", "The defect's levels aren't settled, since the search for a trapped hole found only one that has at most a quarter of its orbital on any one atom, and whose depth this method can't give. Such a carrier can still be a small polaron that one atom shares with its neighbours. By r²SCAN or r²SCAN+rVV10, with the self-interaction taken out, most that we examined had over two thirds of their orbital on seven atoms.", "What follows is what came out all the same, and none of it is settled. As the Fermi level rises through the gap, the defect's charge goes from +2 to 0, then −2. (+2/0) isn't settled: at a charge of +1, its electron might trap itself in so polar a crystal, and no distortion that would trap it was calculated. Whatever that state's energy, the charges +2 and 0 cross 0.90 eV above the valence-band top and 3.16 eV below the conduction-band bottom. The charge of 0 may not be stable at all, since the state at a charge of +1 may lie lower. (0/−2) lies 3.41 eV above the valence-band top and 0.64 eV below the conduction-band bottom. It takes more than one electron at once (negative U), and there the charge −1 lies 0.25 eV higher.", "At a charge of 0, it has 7 O at 2.24 to 2.44 Å, where Bi had 7 O at 2.28 to 2.61 Å. At a charge of +2, it has 7 O at 2.28 to 2.54 Å, where Bi had 7 O at 2.28 to 2.61 Å. At a charge of −2, it has 7 O at 2.24 to 2.41 Å, where Bi had 7 O at 2.28 to 2.61 Å.", "Formation energy, not settled: 0.06 eV with the Fermi level in mid-gap (−1.74 eV at the valence-band top and −1.23 eV at the conduction-band bottom), under the conditions of growth that favour the defect most, with chemical potentials, counted from the elements at 0 K, of −8.57 eV for Er and −1.59 eV for Bi, in equilibrium with solid Bi₃TaO₇ (structure by analogy) and solid ErTaO₄ from the Materials Project. Where the energy is below zero, the defect would form until it had moved the Fermi level.", "At a charge of −2 the defect can capture a hole from the valence-band top, which frees 3.16 eV. Its luminescence isn't settled, since its levels aren't, so these numbers are only for information. The atoms then move, by 4.2 amu^½ Å in mass-weighted distance, and give 0.77 eV to phonons, so the emission peaks at 2.39 eV. Of that relaxation, 0.10 eV is the correction for the cell's size, mostly for the ions' polarisation beyond it. The motion and its forces are only those within the cell. By the forces that set off that motion, the phonons' mean energy is 41 meV, and so the Huang–Rhys factor is 19. That makes the band 0.42 eV wide at half its height in the cold, and 0.51 eV at 300 K. The two states' parabolas cross 1.9 eV up, which is the classical barrier to capture without light. Any error in HSE06's gap passes into these energies. This capture is at the level (−1/−2), 3.16 eV above the valence-band top and 0.89 eV below the conduction-band bottom. That isn't among the levels above, since the state at a charge of −1 misses being stable by 0.25 eV where it comes nearest. In that state, with one unpaired electron and 57% of the atoms' spin on two Bi, it has 7 O at 2.24 to 2.39 Å, where Bi had 7 O at 2.28 to 2.61 Å.", "These further numbers aren't settled. At a charge of +1 the search for a trapped hole found one that is bound by 0.66 eV, but only 22% of it lies on its leading atom. The distortion that traps the hole costs 0.74 eV, so that its light would peak at 2.66 eV. With a calculated band mass of 1.8 free-electron masses, a hydrogen-like model would bind the electron at a charge of +1 by roughly 0.027 eV.", "The remaining notes are on the crystal's structure and ground state.", "The ground state's band edges weren't searched for again with spin–orbit coupling, so its gap with that may be too wide.", "Without spin–orbit coupling, a wide gap in r²SCAN of an oxide of Bi is typically within about 10% of the measured edge of absorption."]}, "run_times": {"this_property": ["Our DFT code, r²SCAN single point (34 atoms, 18 k-points): 9 s on 16 vCPUs (AMD EPYC).", "Our DFT code, HSE06 single point with band energies (34 atoms, 18 k-points, bands at 2 k-points): 4.4 min on 16 vCPUs (AMD EPYC).", "Our DFT code, r²SCAN single point with band energies (34 atoms, 48 k-points, bands at 4 k-points): 16 s on 16 vCPUs (AMD EPYC).", "Our DFT code, r²SCAN DFPT Γ-point phonons, permittivity and Born charges with their ground state (34 atoms, 18 k-points, further k-points of its own for the field's response): 2.5 min on 16 vCPUs (AMD EPYC).", "pydefect, finite-size charge corrections, 26 runs: 2 to 4 s each on 4 vCPUs, summing to 70 s.", "Its runs, timed or not, include those on the perfect crystal, and any on an element, but not those behind its hull of competing phases."]}}